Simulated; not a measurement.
{"formula": "Nd3AgSiS7", "space_group": "P6_3", "property": "electronic permittivity and Born charges", "method": {"name": "HSE06 perturbation theory, with the ions held, on the structure from r²SCAN", "program": "our DFT code", "known_error": "In our tests of HSE06 on 19 crystals without moments, the electronic permittivity was typically 2% from the measured one, and at worst 35% too low, but no tested crystal had 4f in the core."}, "notes": ["The indices and the reflectance, at normal incidence, hold well below the gap and above the vibrations, and the polarisability is by Clausius and Mossotti's relation. A single permittivity is a mean over directions, and the single index and the reflectance follow from the mean electronic permittivity. The principal indices are listed lowest first, and the birefringence is their spread.", "Tensors have x along a and y in the plane of a and b, and a Born tensor is that of the atom at its site's listed position, with a row for each direction of the field. An element's sites are numbered in the structure's order.", "The structure's stability wasn't tested in HSE06.", "The remaining notes are on the crystal's structure and ground state.", "Nd is calculated as trivalent, with its 4f electrons held in the core, so their moment and levels are left out. Its PAW file is pslibrary's, regenerated with an added f projector that was set by agreement with VASP.", "r²SCAN puts Cu's and Ag's filled d levels too high, so such a compound's gap is typically 0.6 to 1.1 eV too narrow, and can close."], "caution": "Some of these results are doubtful; see the notes after them.", "structure": {"cell": {"a": 10.33, "c": 5.756}, "sites": [["Ag", "2a", 0, 0, 0], ["Nd", "6c", 0.1228, 0.3598, 0.4626], ["Si", "2b", "1/3", "2/3", 0.8732], ["S", "2b", "1/3", "2/3", 0.2383], ["S", "6c", 0.09, 0.2673, 0.9762], ["S", "6c", 0.1163, 0.5915, 0.7289]], "relaxed_in": "r²SCAN", "starting_structure": "a calculated one from the Materials Project"}, "values": {"electronic_permittivity": 6.42, "refractive_index": 2.53, "principal_refractive_indices": [2.518, 2.542, 2.542], "birefringence": 0.024, "reflectance_below_the_gap": 0.188, "electronic_polarisability_Å3_per_formula_unit": 40.9, "electronic_permittivity_tensor": [[6.46, 0, 0], [0, 6.46, 0], [0, 0, 6.34]], "born_charges_e": [{"site": "Ag", "mean": 0.53, "tensor": [[0.48, -0.01, 0], [0.01, 0.48, 0], [0, 0, 0.65]]}, {"site": "Nd", "mean": 4.08, "tensor": [[3.5, -0.13, 0.34], [-0.05, 4.71, 0.55], [0.24, 0.16, 4.03]]}, {"site": "Si", "mean": 2.93, "tensor": [[2.72, 0.21, 0], [-0.21, 2.72, 0], [0, 0, 3.35]]}, {"site": "S1", "mean": -2.1, "tensor": [[-1.82, -0.05, 0], [0.05, -1.82, 0], [0, 0, -2.66]]}, {"site": "S2", "mean": -2.4, "tensor": [[-2.71, -0.18, 0.06], [-0.28, -1.68, -0.11], [-0.05, -0.11, -2.81]]}, {"site": "S3", "mean": -2.13, "tensor": [[-2.56, 0.12, 0.01], [0.24, -2.17, -0.24], [0.11, -0.18, -1.67]]}]}, "ground_state": {"method": "r²SCAN", "program": "our DFT code", "energy_above_hull_meV_per_atom": 0, "magnetic_order_without_4f_moments": "none"}, "notes_on_the_results": {"notes": ["The field's k-mesh was a little too coarse. So HSE06's response is corrected by two thirds of the change that r²SCAN shows from that mesh to a converged one, since HSE06's electronic permittivity changed by about that share in our tests. Uncorrected, the mean electronic permittivity is 6.32."]}, "run_times": {"this_property": ["Our DFT code, HSE06 single point (24 atoms, 12 k-points): 99 s on 16 vCPUs (AMD EPYC).", "Our DFT code, HSE06 DFPT permittivity and Born charges with their ground state (24 atoms, 12 k-points): 13 min on 32 vCPUs (AMD EPYC).", "Our DFT code, r²SCAN DFPT permittivity and Born charges with their ground state, 2 runs (24 atoms): 93 s (12 k-points) and 8.5 min (45 k-points, 288-point k-mesh for the field's response in a reduced basis) on 16 vCPUs (AMD EPYC).", "Together these used 10 vCPU-hours."]}}